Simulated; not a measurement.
{"material": "amorphous SiO₂/largely crystalline HfO₂ with an oxide layer of La, at 10.9×10¹⁴ cations/cm²", "family": "thinner and thicker dipole layers between amorphous silica and largely crystalline hafnia", "design": {"dopant": "La", "codopant": null, "share": 50, "cations": 12}, "added_cations_1e14_per_cm2": {"La": 10.88}, "method": "Learned potentials made this structure. NEP89 quenched the two films, and PET-MAD relaxed them, and then, with every mass set to 25 u, melted the middle of the stack at 5000 K, held it at 3200 K for 4.5 ps, cooled it to 1400 K in 9 ps and then to 100 K, and relaxed it. r²SCAN at 500 eV (PAW, Γ point, dipole correction) then relaxed it for up to 12 steps, towards 0.12 eV/Å. Atoms tagged 0 stayed where the potentials put them, and those tagged 2 moved as one body. The undoped stacks' and crystalline oxides' values were calculated beforehand in the DFT code, with the same PAW files. A threshold shift is the vacuum step of a blank, which is the same stack with a layer of HfO₂, less this stack's. The blank's layer has as many cations as this one. What HSE06 adds to the blank is taken from a blank with eight. No cell was tested for whether bonds still join the silica to the hafnia.", "check_against_measurements": "At this dose the method failed its check. With La, Al and Y, mean shifts from the blank were 0.37 V off, where predicting no shift gives 0.29, though the three came out in the measured order. From the stack with no layer, which wasn't the check's zero, they were 0.20 V off. The measured values were interpolated or scaled from other doses, and the other elements and quantities are unchecked at this one. Measured with La alone, in other stacks: −55 mV for each 10¹⁴/cm² (Suarez-Segovia et al., IEEE Electron Device Letters), and −0.35 V from a cap of unknown dose (Sato et al., VLSI Symposium 2008).", "limits": "There is no silicon channel, gate metal or fixed charge, and the layer was put at the interface by hand. The potentials have no explicit long-range electrostatics. PET-MAD's energies favour large dipoles more than r²SCAN's do, so it probably exaggerates differences between layers. The slab's free faces can set its gap. The melt's height is fixed by an assumed volume for each oxide, which the added thickness mostly repeats.", "note": "This is one small glass. Its step scatters from glass to glass by 0.6 to 1.2 V, depending on the layer, so only the mean of many is a prediction. A state's shares are as the DFT code divides it among the atoms, and another division would give other shares.", "zero_of_the_shifts": "The blank only adds HfO₂ to HfO₂, which should shift nothing, yet its vacuum step lies 0.41 ± 0.05 V from that of the stack with no layer, for an unknown cause. So the zero of these shifts is unsure by about that much, and those from the blank were mostly more negative than the measured ones.", "threshold_shift_of_all_cells_V": {"mean": -0.911, "standard_error": 0.063, "cells": 128, "mean_from_the_stack_with_no_layer": -0.501}, "r2SCAN": {"vacuum_step_hafnia_less_silica_eV": -0.606, "slab_gap_eV": 4.173, "highest_filled_state_shares": {"O": 0.95, "Si": 0.0, "Hf": 0.05, "La": 0.0}, "lowest_empty_state_shares": {"O": 0.44, "Si": 0.02, "Hf": 0.21, "La": 0.34}, "threshold_shift_V": -1.171, "largest_force_left_eV_per_angstrom": 0.11, "dopants": {"La": {"effective_coordination_number": 4.85, "oxygen_bond_angstrom": 2.394, "share_of_its_oxygens_on_Si": 0.39, "share_of_its_oxygens_on_Hf": 0.65}}, "Si_O_Si_bridges": 37, "oxygens_on_one_Si": 22, "O_O_bonds": 0}, "structure_from_the_learned_potentials": {"cell_angstrom": [10.5, 10.5, 31.0], "elements": "O Si O Si O O O O O O Si O Si O O O O Si O Si O O O Si O O Si O O O O Si Si Si O O Si O Si O O O O O O O Si Si Si O Si O Si Si O Si O O O O Si O Si Si O O O O O O Si O O Hf O O O O O O O Hf O O Hf O O Hf Hf Hf Hf O O O O O Hf O O O O O Hf O Hf Hf Hf O Hf O Hf Hf O O O Hf O Hf Hf O O O O Hf O O O O O O Hf O O Hf O O Hf O O Hf Hf O O O O O O O O O La O O O La La O La La La O La O O La O O O La O La La La O", "tags": "100011000101101101011011100110011111000111001110001001111000010000000100112112122211122211122211212112212121122112112112212212222112221121122211111111111111111111111111111111", "positions_angstrom": [[1.002, 3.165, 10.315], [8.499, 0.38, 6.47], [6.005, 5.307, 8.063], [9.253, 5.872, 7.006], [7.619, 6.047, 17.14], [7.102, 3.604, 9.87], [2.183, 1.842, 8.251], [8.112, 10.235, 7.914], [0.698, 2.908, 6.331], [6.119, 9.076, 9.414], [9.8, 2.844, 7.178], [9.867, 6.001, 10.677], [0.98, 1.894, 9.38], [5.594, 0.103, 7.444], [3.035, 3.542, 12.008], [5.709, 1.976, 11.623], [1.512, 9.627, 7.92], [6.595, 8.494, 10.842], [10.091, 1.973, 8.514], [9.372, 7.289, 9.845], [4.655, 3.905, 10.155], [7.318, 10.379, 5.458], [6.937, 1.028, 9.668], [4.648, 3.473, 11.989], [6.585, 9.786, 11.884], [7.854, 5.862, 6.173], [1.434, 7.113, 6.156], [8.352, 2.173, 11.725], [2.538, 8.601, 9.917], [1.994, 0.681, 5.891], [9.397, 4.352, 7.544], [6.61, 7.023, 18.056], [1.167, 9.375, 10.502], [5.627, 0.434, 12.63], [6.343, 3.728, 15.551], [5.462, 4.886, 12.403], [5.011, 2.874, 6.256], [5.503, 6.865, 5.955], [4.252, 7.87, 5.963], [8.095, 7.948, 10.627], [0.946, 0.477, 10.232], [0.494, 4.51, 13.089], [9.069, 6.907, 8.269], [4.816, 9.271, 5.247], [10.441, 8.516, 9.875], [3.296, 6.544, 12.237], [7.146, 2.201, 10.7], [2.5, 8.381, 8.312], [2.096, 2.129, 6.647], [8.59, 2.023, 6.448], [4.891, 6.444, 12.503], [5.71, 4.23, 5.674], [5.738, 3.947, 8.939], [10.333, 3.146, 17.97], [7.936, 6.479, 13.392], [0.001, 8.235, 14.889], [9.152, 9.033, 14.446], [1.685, 7.072, 7.776], [0.053, 6.23, 6.038], [9.991, 10.393, 6.164], [1.025, 9.971, 6.39], [4.64, 2.765, 13.589], [6.66, 10.376, 8.626], [6.28, 5.552, 6.462], [3.852, 8.416, 7.43], [5.303, 1.534, 5.374], [3.381, 3.003, 6.222], [5.571, 2.79, 7.8], [1.128, 8.597, 5.561], [2.02, 4.551, 15.463], [5.718, 0.02, 5.821], [2.946, 6.941, 5.47], [7.044, 8.522, 17.567], [0.288, 5.326, 14.924], [6.561, 9.3, 23.933], [3.702, 2.126, 16.2], [9.789, 0.52, 19.879], [6.559, 4.053, 23.934], [6.805, 3.662, 18.28], [8.312, 3.727, 25.745], [8.311, 8.978, 25.746], [4.809, 5.167, 24.228], [9.323, 8.236, 21.301], [4.266, 0.596, 19.297], [0.261, 9.383, 20.368], [10.06, 9.301, 23.929], [1.318, 1.285, 25.693], [8.31, 10.416, 24.22], [2.833, 1.128, 17.878], [3.203, 0.229, 21.131], [7.961, 4.092, 16.571], [10.063, 1.326, 23.738], [4.812, 1.285, 25.692], [3.057, 4.054, 23.935], [0.661, 7.081, 13.898], [3.924, 8.335, 20.925], [4.811, 10.415, 24.22], [8.263, 2.673, 21.698], [1.308, 3.725, 25.753], [1.311, 10.386, 21.972], [3.214, 9.992, 16.948], [6.56, 6.577, 23.743], [3.06, 7.831, 25.324], [1.333, 7.572, 20.75], [3.059, 2.578, 25.32], [6.838, 1.29, 21.653], [10.06, 2.58, 25.321], [8.001, 10.28, 22.143], [3.855, 3.722, 20.734], [1.306, 8.978, 25.747], [1.31, 5.165, 24.227], [10.218, 6.456, 21.572], [10.117, 8.651, 18.52], [3.062, 1.331, 23.732], [9.988, 3.341, 19.526], [3.04, 6.635, 21.531], [4.806, 3.725, 25.748], [5.754, 1.978, 18.68], [5.497, 2.009, 15.275], [10.063, 4.05, 23.934], [8.303, 1.288, 25.69], [1.364, 5.313, 22.1], [1.316, 6.537, 25.696], [1.309, 10.417, 24.219], [9.728, 5.937, 19.694], [3.065, 6.581, 23.74], [3.058, 9.305, 23.938], [10.06, 6.577, 23.743], [8.312, 6.537, 25.698], [1.894, 6.705, 17.72], [10.467, 6.747, 18.034], [6.558, 1.327, 23.734], [4.811, 8.974, 25.746], [6.561, 7.829, 25.325], [6.774, 6.785, 19.655], [10.252, 4.663, 17.222], [10.06, 7.833, 25.322], [5.676, 2.879, 20.697], [2.004, 10.177, 19.438], [6.558, 2.58, 25.318], [8.312, 5.167, 24.225], [4.81, 6.534, 25.702], [2.62, 2.193, 21.059], [8.366, 5.69, 22.092], [1.206, 2.344, 17.708], [4.997, 0.175, 22.052], [9.98, 7.115, 16.035], [6.455, 0.717, 13.99], [3.92, 3.068, 18.699], [5.063, 6.716, 17.56], [2.818, 8.601, 13.613], [8.996, 4.401, 14.858], [1.219, 9.209, 15.178], [9.068, 2.408, 17.215], [8.456, 10.481, 17.997], [1.655, 5.166, 11.103], [0.372, 1.451, 13.773], [3.42, 4.891, 17.321], [7.78, 4.448, 20.248], [8.632, 4.709, 12.389], [5.09, 7.247, 13.912], [3.448, 8.399, 18.475], [7.022, 0.771, 19.653], [5.643, 7.309, 11.325], [0.014, 2.131, 21.467], [4.523, 5.199, 22.045], [4.125, 10.462, 12.841], [3.206, 5.428, 19.849], [9.626, 0.254, 12.732], [1.139, 9.293, 12.103], [2.208, 2.642, 14.012], [7.037, 8.033, 21.696], [7.198, 7.624, 14.97], [6.375, 1.161, 16.959]]}, "structure_after_r2SCAN": {"cell_angstrom": [10.5, 10.5, 31.0], "elements": "O Si O Si O O O O O O Si O Si O O O O Si O Si O O O Si O O Si O O O O Si Si Si O O Si O Si O O O O O O O Si Si Si O Si O Si Si O Si O O O O Si O Si Si O O O O O O Si O O Hf O O O O O O O Hf O O Hf O O Hf Hf Hf Hf O O O O O Hf O O O O O Hf O Hf Hf Hf O Hf O Hf Hf O O O Hf O Hf Hf O O O O Hf O O O O O O Hf O O Hf O O Hf O O Hf Hf O O O O O O O O O La O O O La La O La La La O La O O La O O O La O La La La O", "tags": "100011000101101101011011100110011111000111001110001001111000010000000100112112122211122211122211212112212121122112112112212212222112221121122211111111111111111111111111111111", "positions_angstrom": [[1.04, 3.188, 10.284], [8.499, 0.38, 6.47], [6.005, 5.307, 8.063], [9.253, 5.872, 7.006], [7.962, 6.218, 17.069], [7.13, 3.63, 9.807], [2.183, 1.842, 8.251], [8.112, 10.235, 7.914], [0.698, 2.908, 6.331], [6.125, 9.096, 9.428], [9.8, 2.844, 7.178], [9.961, 6.02, 10.646], [0.985, 1.907, 9.374], [5.594, 0.103, 7.444], [3.132, 3.498, 12.025], [5.806, 2.008, 11.578], [1.512, 9.627, 7.92], [6.668, 8.528, 10.84], [10.091, 1.973, 8.514], [9.428, 7.299, 9.832], [4.666, 3.93, 10.15], [7.318, 10.379, 5.458], [6.977, 1.052, 9.634], [4.747, 3.511, 11.97], [6.708, 9.831, 11.866], [7.854, 5.862, 6.173], [1.434, 7.113, 6.156], [8.441, 2.242, 11.645], [2.575, 8.623, 9.91], [1.994, 0.681, 5.891], [9.397, 4.352, 7.544], [7.012, 7.261, 17.956], [1.203, 9.4, 10.497], [5.787, 0.514, 12.601], [6.637, 3.929, 15.445], [5.584, 4.923, 12.335], [5.011, 2.874, 6.256], [5.503, 6.865, 5.955], [4.252, 7.87, 5.963], [8.146, 7.972, 10.569], [0.952, 0.494, 10.213], [0.7, 4.599, 13.058], [9.069, 6.907, 8.269], [4.816, 9.271, 5.247], [10.498, 8.523, 9.868], [3.409, 6.541, 12.228], [7.222, 2.242, 10.639], [2.5, 8.381, 8.312], [2.096, 2.129, 6.647], [8.59, 2.023, 6.448], [5.008, 6.462, 12.496], [5.71, 4.23, 5.674], [5.738, 3.947, 8.939], [10.715, 3.355, 17.829], [7.986, 6.605, 13.177], [0.225, 8.369, 14.814], [9.356, 9.14, 14.395], [1.685, 7.072, 7.776], [0.053, 6.23, 6.038], [9.991, 10.393, 6.164], [1.025, 9.971, 6.39], [4.834, 2.858, 13.563], [6.66, 10.376, 8.626], [6.28, 5.552, 6.462], [3.852, 8.416, 7.43], [5.303, 1.534, 5.374], [3.381, 3.003, 6.222], [5.571, 2.79, 7.8], [1.128, 8.597, 5.561], [2.354, 4.715, 15.355], [5.718, 0.02, 5.821], [2.946, 6.941, 5.47], [7.487, 8.736, 17.45], [0.596, 5.479, 14.854], [7.085, 9.582, 23.796], [4.039, 2.361, 16.138], [10.254, 0.738, 19.712], [7.083, 4.336, 23.797], [7.174, 3.883, 18.21], [8.836, 4.01, 25.608], [8.835, 9.261, 25.609], [5.333, 5.45, 24.091], [9.817, 8.482, 21.185], [4.722, 0.784, 19.191], [0.733, 9.62, 20.221], [10.584, 9.584, 23.793], [1.842, 1.567, 25.556], [8.834, 10.699, 24.083], [3.218, 1.35, 17.835], [3.716, 0.39, 21.01], [8.254, 4.27, 16.497], [10.587, 1.609, 23.602], [5.336, 1.567, 25.555], [3.582, 4.337, 23.798], [0.858, 7.216, 13.804], [4.31, 8.654, 20.799], [5.336, 10.698, 24.084], [8.746, 2.934, 21.566], [1.832, 4.008, 25.616], [1.796, 10.605, 21.83], [3.601, 10.252, 16.83], [7.084, 6.86, 23.606], [3.584, 8.114, 25.187], [1.804, 7.783, 20.52], [3.584, 2.861, 25.183], [7.339, 1.543, 21.522], [10.585, 2.863, 25.184], [8.536, 10.558, 22.011], [4.31, 3.95, 20.602], [1.83, 9.261, 25.61], [1.834, 5.448, 24.09], [10.708, 6.708, 21.426], [10.585, 8.866, 18.382], [3.587, 1.614, 23.596], [10.4, 3.574, 19.387], [3.523, 6.869, 21.369], [5.33, 4.008, 25.611], [6.189, 2.158, 18.595], [5.794, 2.19, 15.207], [10.588, 4.333, 23.797], [8.827, 1.571, 25.553], [1.881, 5.593, 21.965], [1.84, 6.82, 25.56], [1.833, 10.7, 24.082], [10.156, 6.164, 19.58], [3.589, 6.864, 23.603], [3.583, 9.588, 23.801], [10.584, 6.859, 23.606], [8.836, 6.819, 25.561], [2.322, 6.881, 17.542], [10.904, 6.952, 17.92], [7.083, 1.61, 23.597], [5.336, 9.257, 25.609], [7.085, 8.111, 25.188], [7.166, 7.047, 19.559], [10.632, 4.865, 17.093], [10.585, 8.116, 25.185], [6.122, 3.089, 20.601], [2.442, 10.434, 19.299], [7.082, 2.862, 25.181], [8.836, 5.449, 24.088], [5.335, 6.817, 25.565], [3.094, 2.409, 20.916], [8.869, 5.958, 21.971], [1.581, 2.539, 17.554], [5.518, 0.403, 21.93], [10.276, 7.268, 15.981], [6.672, 0.834, 13.914], [4.345, 3.268, 18.594], [5.472, 6.988, 17.418], [3.004, 8.662, 13.526], [9.237, 4.683, 14.786], [1.457, 9.33, 15.108], [9.443, 2.617, 17.085], [8.911, 10.679, 17.824], [1.796, 5.165, 11.084], [0.443, 1.627, 13.793], [3.862, 5.071, 17.143], [8.218, 4.706, 20.143], [8.801, 4.75, 12.404], [5.206, 7.257, 13.91], [3.818, 8.606, 18.315], [7.487, 0.973, 19.528], [5.693, 7.37, 11.318], [0.499, 2.345, 21.296], [5.016, 5.459, 21.901], [4.291, 10.551, 12.852], [3.709, 5.679, 19.701], [9.746, 0.393, 12.714], [1.227, 9.371, 12.09], [2.402, 2.672, 14.1], [7.54, 8.3, 21.579], [7.395, 7.689, 14.855], [6.776, 1.398, 16.843]]}, "run_times": ["melt and quench of 2 cells with the learned potential PET-MAD, 64 runs (174 atoms): 2,395 to 6,739 s each on 4 vCPUs (AMD EPYC, Intel Xeon).", "r²SCAN relaxation, 128 runs (174 atoms): 139 to 1,175 s each on 16 vCPUs (AMD EPYC, Intel Xeon).", "HSE06 single point, 4 runs (174 atoms): 492 to 1,382 s each on 16 vCPUs (AMD EPYC, Intel Xeon)."]}